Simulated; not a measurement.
{"formula": "Ba4PdAg3", "space_group": "Pmm2", "property": "electric field gradients and quadrupole couplings", "method": {"name": "r²SCAN", "program": "our DFT code", "known_error": "In our tests on 74 crystals, 83 quadrupole couplings of various elements lay typically 10% from the measured ones, and within 25% four times in five, though small ones can be far off."}, "notes": ["The gradients are for atoms at rest. Vzz is the tensor's principal value of largest size. A coupling is the size of eQVzz/h, for the isotope's tabulated quadrupole moment Q (Stone, IAEA, INDC(NDS)-0833, 2021). A site's number counts its element's sites in the structure's order.", "The gradient at Pd is what is left of large parts that cancel. In our repeats of gradients over 0.3 × 10²¹ V/m² that passed our other checks, our DFT code's and VASP's sizes differed by over a quarter at 3 of 36 sites of Pd and 12 of 55 of Pt."], "caution": "Some of these results are doubtful; see the notes after them.", "values": {"sites": {"Ba1": {"Vzz_1e21_V_per_m2": 0.46, "asymmetry": 0.24, "Vzz_axis": "along c (towards a neighbouring Pd)", "isotope": "137Ba", "quadrupole_coupling_size_MHz": 2.6, "highest_NQR_line_MHz": 1.31}, "Ba2": {"Vzz_1e21_V_per_m2": 1.19, "asymmetry": 0.58, "Vzz_axis": "along c (towards a neighbouring Ag)", "isotope": "137Ba", "quadrupole_coupling_size_MHz": 6.81, "highest_NQR_line_MHz": 3.59}, "Ba3": {"Vzz_1e21_V_per_m2": 3.56, "asymmetry": 0.84, "Vzz_axis": "along c", "isotope": "137Ba", "quadrupole_coupling_size_MHz": 20.3, "highest_NQR_line_MHz": 11.3}, "Ba4": {"Vzz_1e21_V_per_m2": 4.96, "asymmetry": 0.85, "Vzz_axis": "along c (towards a neighbouring Ag)", "isotope": "137Ba", "quadrupole_coupling_size_MHz": 28.3, "highest_NQR_line_MHz": 15.8}, "Pd": {"Vzz_1e21_V_per_m2": -5.01, "asymmetry": 0.85, "isotope": "105Pd", "quadrupole_coupling_size_MHz": 79.9, "highest_NQR_line_MHz": 21.7}, "Ag1": {"Vzz_1e21_V_per_m2": 7.45, "asymmetry": 0.37}, "Ag2": {"Vzz_1e21_V_per_m2": 6.22, "asymmetry": 0.15}, "Ag3": {"Vzz_1e21_V_per_m2": -5.0, "asymmetry": 0.92}}}, "structure": {"cell": {"a": 4.597, "b": 4.899, "c": 12.365}, "sites": [["Ba", "1a", 0, 0, 0], ["Ba", "1b", 0, 0.5, 0.2892], ["Ba", "1c", 0.5, 0, 0.5258], ["Ba", "1d", 0.5, 0.5, 0.787], ["Pd", "1a", 0, 0, 0.7212], ["Ag", "1b", 0, 0.5, 0.588], ["Ag", "1c", 0.5, 0, 0.2132], ["Ag", "1d", 0.5, 0.5, 0.0811]], "relaxed_in": "r²SCAN", "starting_structure": "a calculated one from the Alexandria database"}, "ground_state": {"method": "r²SCAN", "program": "our DFT code", "energy_above_hull_meV_per_atom": 8, "magnetic_order": "none"}, "notes_on_the_results": {"notes": ["At Ba1, a coarser mesh of k-points changes the gradient by 10%.", "At Pd, Ag1, Ag2 and Ag3, a coarser mesh of k-points may change the gradient by up to a quarter, or by 0.04 × 10²¹ V/m² where it is small.", "Where the asymmetry is near 1, Vzz's sign and axis say little."]}, "run_times": {"this_property": ["Our DFT code, r²SCAN single point with electric field gradients, 2 runs (8 atoms): 19 s (704 k-points) and 24 s (1,430 k-points) on 16 vCPUs (AMD EPYC)."]}}